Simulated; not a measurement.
{"formula": "RbCeRhS3", "space_group": "P2_1/m", "property": "band gap", "method": {"name": "HSE06, without phonons or spin–orbit coupling", "program": "dft", "known_error": "In our tests HSE06 left no gap in two magnets that are measured to have one of about 1 eV or more."}, "notes": ["The calculation keeps the crystal's symmetry, so it could miss a gap that needs orbitals or charges to order, or atoms to pair.", "Spin–orbit coupling, which is left out, can open a gap in a partly filled 4d or 5d shell.", "An atomic sphere holds only a third to three quarters of a 4d or 5d ion's spin.", "The remaining notes are on the crystal's structure and ground state.", "r²SCAN leaves the 4f electron of trivalent Ce at the Fermi level, which can make an insulator a metal. A partly filled 4f shell has several states in r²SCAN, and a calculation can end in one that is up to 0.1 eV per atom above the lowest."], "caution": "Some of these results are doubtful; see the notes after them.", "structure": {"cell": {"a": 8.954, "b": 4.024, "c": 9.261, "beta": 107.49}, "sites": [["Rb", "2e", 0.1967, 0.25, 0.235], ["Ce", "2e", 0.6772, 0.25, 0.1607], ["Rh", "2e", 0.0842, 0.25, 0.5866], ["S", "2e", 0.1237, 0.25, 0.8556], ["S", "2e", 0.5418, 0.25, 0.8457], ["S", "2e", 0.8121, 0.25, 0.4688]], "relaxed_in": "r²SCAN+rVV10", "starting_structure": "a calculated one from the Alexandria database"}, "values": {"band_gap_eV": 0.0, "sizes_of_the_largest_moments_within_atomic_spheres_μB": {"Ce": 0.72, "Rh": 0.55, "S": 0.11}}, "ground_state": {"method": "r²SCAN+rVV10", "program": "dft", "energy_above_hull_meV_per_atom": 145, "band_gap_eV": 0.0, "magnetic_order": "antiferromagnetic"}, "notes_on_the_results": {"notes": ["HSE06's state is the lower of two that were found with the d or f orbitals filled differently, by 2 meV per atom.", "HSE06's run for the gap ends with other moments than the ground state's: the moment on one Rh goes from 0.14 to 0.55 μB.", "The remaining notes are on the crystal's structure and ground state.", "DFT often gives a metal weak moments that the real one lacks, so this one's may not be real."]}, "run_times": {"this_property": ["HSE06 single point with band energies, with its SCF unconverged (24 atoms, 30 k-points, bands at 11 k-points, spin-polarised): 4.2 min on 32 vCPUs (Intel Xeon).", "HSE06 single point with band energies, 2 runs (24 atoms, 30 k-points, bands at 11 k-points, spin-polarised): 62 min to 2.4 h each on 32 vCPUs (Intel Xeon).", "PBEsol+U single point, 8 runs (24 atoms, 6 k-points, spin-polarised): 42 s to 11 min each on 4 vCPUs (Intel Xeon), summing to 31 min.", "PBEsol+U single point, 2 runs (24 atoms, 6 k-points, spin-polarised): 3.2 to 5.1 min each on 16 vCPUs (Intel Xeon).", "PBEsol+U search for the lowest filling of the orbitals (24 atoms, 6 k-points, spin-polarised, light settings): 1.7 min on 4 vCPUs (Intel Xeon).", "Together these used 116 vCPU-hours."]}}